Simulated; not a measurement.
{"formula": "PrCuSi", "space_group": "P6_3/mmc", "property": "plasma frequency and Fermi velocity", "method": {"name": "r²SCAN", "program": "Our DFT code and BoltzTraP2 26.3.1", "known_error": "In our tests on 28 metals, its plasma frequencies missed the measured ones by 13% in the median and were mostly too high, most of all in the magnets Fe and FeSn, at 1.7 and 2.6 times the measured."}, "notes": ["BoltzTraP2 interpolated the bands from 2208 irreducible k-points. The sums over the Fermi surface are at 300 K, without spin–orbit coupling. The plasma frequency is Drude's, unscreened. All electrons are taken to have one mean free path λ, which isn't calculated. Correlations that make electrons heavier are left out.", "The remaining notes are on the crystal's structure and ground state.", "Pr is calculated as trivalent, with its 4f electrons held in the core, so their moment and levels are left out. Its PAW file is pslibrary's, regenerated with an added f projector that was set by agreement with VASP."], "caution": "The crystal's structure or ground state is in some doubt; see the notes after the results.", "values": {"plasma_frequency_eV": 2.92, "rms_fermi_velocity_1e5_m_per_s": 3.98, "resistivity_times_mean_free_path_1e-16_ohm_m2": 27.0, "lowest_plasma_frequency_eV": 1.6, "highest_plasma_frequency_eV": 3.39, "resistivity_times_mean_free_path_along_best_axis_1e-16_ohm_m2": 21.2, "resistivity_times_mean_free_path_along_worst_axis_1e-16_ohm_m2": 59.4}, "structure": {"cell": {"a": 4.171, "c": 8.263}, "sites": [["Pr", "2a", 0, 0, 0], ["Cu", "2c", "1/3", "2/3", 0.25], ["Si", "2d", "1/3", "2/3", 0.75]], "relaxed_in": "r²SCAN", "starting_structure": "a measured one from the Crystallography Open Database"}, "ground_state": {"method": "r²SCAN", "program": "our DFT code", "energy_above_hull_meV_per_atom": 0, "magnetic_order_without_4f_moments": "none"}, "notes_on_the_results": {"notes": ["The plasma frequency is 3.39 eV in the ab plane and 1.60 along c, with a root mean square of 2.92. On their own k-mesh, these sums have 0.43 states per eV and atom at the Fermi level.", "The resistivity times λ is 21.2 × 10⁻¹⁶ Ω m² in the ab plane and 59.4 along c, with a harmonic mean of 27.0.", "The remaining notes are on the crystal's structure and ground state.", "Learned potentials relaxed some other structures of this formula and put them higher, and DFT didn't calculate them, so one may still be lower."]}, "run_times": {"this_property": ["Our DFT code, r²SCAN single point with band energies, 2 runs (6 atoms, 500 k-points): 11 s (bands at 64 k-points) and 14 s (bands at 150 k-points) on 4 vCPUs (AMD EPYC).", "Our DFT code, r²SCAN single point with band energies, 8 runs (6 atoms, 500 k-points): from 8 s (bands at 320 k-points) to 14 s (bands at 1,104 k-points) on 16 vCPUs (AMD EPYC), summing to 74 s.", "BoltzTraP2, band interpolation and Boltzmann transport, 5 runs (6 atoms, 7 bands): from 6 s (64 irreducible k-points) to 63 s (2,208 irreducible k-points) on 4 vCPUs (AMD EPYC), summing to 1.7 min.", "Together these used 28 vCPU-minutes."]}}